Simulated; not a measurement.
{"formula": "Sc2SeS2", "space_group": "Immm", "property": "phonon spectrum", "method": {"name": "harmonic phonons by finite displacements in r²SCAN", "program": "The DFT code for the forces and phonopy 4.13 for the interpolation, with our own scripts for the force constants and sums", "known_error": "In our tests of r²SCAN on insulators without moments, the highest optical frequency at Γ, without any longitudinal shift, was typically 1.3% from the measured one (91 crystals) and the entropy at 298 K 1.2% (62), with nine in ten within about 6 and 4%, but one soft polar mode was 30% too low."}, "notes": ["The force constants are from frozen waves at 12 distinct wavevectors, on a superlattice that is at least 12 Å across.", "The LO–TO splitting is from Born charges and ε∞ found by perturbation theory with r²SCAN.", "The optical frequencies at Γ are without the shift of the longitudinal modes.", "The sums over the modes are given whether or not the crystal survives to each temperature, and leave out anharmonicity and thermal expansion.", "An instability between the calculated wavevectors could be missed, as could a weak one to a uniform strain.", "The Debye temperature is that of a Debye spectrum with the same mean frequency, and can lie far from the usual one, which rests on the sound waves.", "The dispersion's lines are in the reciprocal axes of the conventional cell, and run from Γ up to the wave that doubles the primitive cell. A point with * is interpolated, which is least sure for the lowest branches, and can make a real mode imaginary. At ζ = 0 the longitudinal modes have their shift for that direction.", "Wavevectors q are in the reciprocal axes of the conventional cell.", "The remaining notes are on the crystal's structure and ground state.", "The gap in r²SCAN is typically 20 to 30% too narrow, by our tests."], "structure": {"cell": {"a": 3.765, "b": 5.112, "c": 11.86}, "sites": [["Sc", "4i", 0, 0, 0.1631], ["Se", "2b", 0, 0.5, 0.5], ["S", "4j", 0.5, 0, 0.3098]], "relaxed_in": "r²SCAN", "starting_structure": "a calculated one, made by putting other elements into a structure from the Materials Project or the Crystallography Open Database and relaxing it with the learned potential PET-OMat"}, "values": {"has_imaginary_modes": false, "highest_frequency_cm-1": 414, "optical_frequencies_at_gamma_cm-1": [78, 147, 148, 166, 198, 215, 233, 245, 274, 274, 308, 327], "highest_longitudinal_frequency_at_gamma_cm-1": 414, "frequencies_at_zone_boundary_cm-1": {"q = (0, 1/2, 1/2)": [45, 82, 87, 132, 171, 173, 197, 213, 215, 239, 240, 294, 331, 343, 355], "q = (1/2, 1/2, 0)": [53, 132, 150, 150, 173, 196, 197, 220, 221, 243, 244, 294, 325, 330, 331], "q = (0, 0, 1)": [55, 64, 94, 96, 112, 146, 152, 176, 230, 237, 244, 273, 312, 327, 352], "q = (1/2, 0, 1/2)": [57, 117, 123, 128, 144, 159, 180, 200, 202, 267, 268, 277, 296, 298, 306]}, "dispersion_cm-1": {"(ζ, 0, 0)": {"ζ = 0": [0, 0, 0, 78, 147, 148, 178, 198, 215, 245, 274, 274, 308, 327, 356], "ζ = 1/4*": [57, 87, 102, 122, 138, 167, 174, 194, 198, 256, 274, 276, 292, 313, 350], "ζ = 1/2": [57, 121, 123, 128, 135, 163, 183, 196, 207, 267, 269, 275, 297, 297, 306], "ζ = 3/4*": [59, 91, 101, 104, 146, 151, 183, 210, 218, 257, 269, 286, 292, 293, 314], "ζ = 1": [55, 64, 94, 96, 112, 146, 152, 176, 230, 237, 244, 273, 312, 327, 352]}, "(0, ζ, 0)": {"ζ = 0": [0, 0, 0, 83, 147, 148, 166, 198, 215, 233, 245, 274, 308, 327, 414], "ζ = 1/4*": [33, 56, 60, 132, 141, 169, 188, 193, 219, 232, 246, 276, 316, 333, 400], "ζ = 1/2": [57, 79, 82, 132, 171, 174, 196, 212, 216, 239, 240, 295, 330, 343, 355], "ζ = 3/4*": [59, 92, 102, 114, 132, 154, 172, 196, 211, 235, 244, 276, 307, 351, 364], "ζ = 1": [55, 64, 94, 96, 112, 146, 152, 176, 230, 237, 244, 273, 312, 327, 352]}, "(0, 0, ζ)": {"ζ = 0": [0, 0, 0, 78, 147, 148, 166, 198, 233, 236, 245, 274, 308, 327, 353], "ζ = 1/4*": [17, 26, 34, 77, 141, 147, 169, 194, 233, 236, 245, 274, 309, 327, 353], "ζ = 1/2": [33, 51, 67, 74, 129, 147, 173, 182, 234, 235, 244, 273, 310, 327, 353], "ζ = 3/4*": [47, 69, 74, 96, 114, 146, 164, 175, 231, 236, 244, 273, 312, 327, 353], "ζ = 1": [55, 64, 94, 96, 112, 146, 152, 176, 230, 237, 244, 273, 312, 327, 352]}}, "density_of_states": {"bin_width_cm-1": 25, "percent_of_modes": [0, 1, 7, 4, 7, 10, 8, 14, 9, 7, 8, 9, 6, 7, 3, 0, 0]}, "mean_frequency_cm-1": 206, "mean_frequency_by_element_cm-1": {"Sc": 205, "Se": 128, "S": 245}, "debye_temperature_of_the_mean_frequency_K": 394, "widest_gap_cm-1": 0, "zero_point_energy_meV_per_atom": 38.2, "vibrational_free_energy_meV_per_atom": {"50 K": 38, "100 K": 35, "200 K": 20, "298 K": -6, "600 K": -126, "1000 K": -343}, "vibrational_entropy_J_per_K_mol_atoms": {"50 K": 2.5, "100 K": 8.6, "200 K": 20.5, "298 K": 29.1, "600 K": 45.7, "1000 K": 58.3}, "isochoric_heat_capacity_J_per_K_mol_atoms": {"50 K": 5.1, "100 K": 13.1, "200 K": 20.5, "298 K": 22.7, "600 K": 24.4, "1000 K": 24.7}, "isochoric_specific_heat_at_298_K_J_per_g_K": 0.488, "mean_on_site_force_constant_N_per_m": {"Sc": 127, "Se": 97, "S": 124}, "rms_displacement_along_one_axis_at_298_K_Å": {"Sc": 0.087, "Se": 0.117, "S": 0.086}, "rms_displacement_along_one_axis_at_0_K_Å": {"Sc": 0.047, "Se": 0.048, "S": 0.05}, "rms_displacement_by_axis_at_298_K_Å": {"Sc": {"a": 0.083, "b": 0.084, "c": 0.095}, "Se": {"a": 0.076, "b": 0.169, "c": 0.082}, "S": {"a": 0.086, "b": 0.073, "c": 0.096}}}, "ground_state": {"method": "r²SCAN", "program": "dft", "energy_above_hull_meV_per_atom": 13, "magnetic_order": "none"}, "notes_on_the_results": {"notes": ["The zone's boundary is listed only where a wave doubles the cell. The softest mode there has 79% of its kinetic energy on Se and 11% on Sc. Se moves furthest.", "The spectrum has no gap wider than 6 cm⁻¹."]}, "run_times": {"this_property": ["r²SCAN single point, 27 runs: from 5 s (5 atoms, 256 k-points) to 62 s (10 atoms, 128 k-points) on 4 vCPUs, summing to 11 min.", "r²SCAN single point, 27 runs (20 atoms, 64 k-points): 12 to 45 s each on 16 vCPUs, summing to 12 min.", "r²SCAN DFPT permittivity and Born charges with their ground state (5 atoms, 144 k-points, further k-points of its own for the field's response): 41 s on 4 vCPUs (AMD EPYC).", "phonopy, phonon spectrum and thermal properties from given force constants (5 atoms): 2 s on 4 vCPUs (Intel Xeon).", "phonopy, phonon density of states from given force constants (5 atoms): 2 s on 4 vCPUs (Intel Xeon).", "phonopy, phonon dispersion from given force constants (5 atoms): 2 s on 4 vCPUs (Intel Xeon).", "Together these used 4.1 vCPU-hours."]}}